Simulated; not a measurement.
{"material": "amorphous Hf₄₁Al₂₄Zr₂₄Si₁₁ oxide", "family": "amorphous high-κ oxides", "design": {"base": "Hf", "second": "Al", "second_percent": 24, "third": "Si", "third_percent": 11, "fourth": "Zr", "fourth_percent": 24, "nitrogen": 0}, "nominal_atomic_percent": {"Al": 8.33, "Hf": 14.24, "O": 65.28, "Si": 3.82, "Zr": 8.33}, "method": "One cell of this glass, which learned potentials quenched from the melt and DFT then relaxed. One cell's values scatter about the glass's. Springs kept the hot anions from pairing. So fast a quench leaves more disorder than a real glass has, and the composition may really crystallise or unmix. VASP then calculated the cells in r²SCAN+rVV10 at one k-point, without spin. A cell counts as relaxed if no force is over 0.15 eV/Å. A learned potential proposes how the ions follow a strain or a field, and directions in which it slides are pinned. That can leave one cell's modulus a fifth too high. The moduli are Voigt's averages, an upper bound. Neighbours are counted within 1.32 times the cation's usual distance to its three nearest anions, and their means are over the cations. The mean bond length averages each kind of bond's median. The formation energy is from the elements' crystals and molecules, whose runs had their own cutoff and k-meshes, with no correction. The electrons' responses are plain r²SCAN's. The spectrum is of independent electrons on a finer mesh, with the empty bands raised by HSE06's shift. Tauc's line is fitted where α is 30,000 to 200,000 per cm, and no gap is given where it ends well below the cells' lowest transitions. The index is at 633 nm, from ε∞ in a finite field, with that spectrum's dispersion.", "check_against_measurements": {"summary": "Against measurements on dense films and bulk glasses of oxides and oxynitrides, this method's mean error, and its root-mean-square error in a change, were: density 1% low and 5% (45 cases); Young's modulus 18% low and 21% (29 cases); index 1% high and 3% (34 cases); dielectric constant κ 3% low and 37% (76 cases); Tauc gap 13% low and 23% (31 cases, and 1 with no value). Over amorphous materials of all sorts, they were 1% high and 2% for 50 bond lengths, and 1% high and 13% for 53 coordination numbers. No formation energy or thermal conductivity was compared.", "properties": {"density": {"bar": "met", "least_change_taken_as_resolved": "12%"}, "Young's modulus": {"bar": "missed, with an error in a change of 21% (23% among films), against a bar of 11% and 64% for predicting no change", "least_change_taken_as_resolved": "26%"}, "refractive index": {"bar": "missed, with an error in a change of 4.1% among films, against a bar of 3.5% and 19% for predicting no change", "least_change_taken_as_resolved": "7%"}, "dielectric constant κ": {"bar": "missed, with an error in a change of 37% (45% among films), against a bar of 15% and 90% for predicting no change", "least_change_taken_as_resolved": "57%"}, "Tauc gap": {"bar": "missed, with an error in a change of 23%, against a bar of 9% and 39% for predicting no change", "least_change_taken_as_resolved": "26%"}, "mean bond length": {"bar": "missed, with an error in a change of 2.7% among films, against a bar of 2% and 22% for predicting no change", "least_change_taken_as_resolved": "4%"}, "mean coordination number": {"bar": "missed, with an error in a change of 13% (15% among films), against a bar of 10% and 69% for predicting no change", "least_change_taken_as_resolved": "17%"}}}, "atoms_in_the_cell": {"Al": 8, "Hf": 14, "O": 64, "Si": 4, "Zr": 8}, "density_g_per_cm3": 6.364, "youngs_modulus_gpa": 134.503, "mean_coordination": 5.588, "mean_bond_length_angstrom": 2.003, "formation_energy_ev_per_atom": -3.511, "static_dielectric_constant": 14.933, "refractive_index": 1.961, "tauc_gap_ev": 5.587, "bulk_modulus_gpa": 126.867, "shear_modulus_gpa": 50.821, "electronic_dielectric_constant": 3.744, "hse06_gap_between_levels_at_gamma_ev": 5.25, "failures": [], "structure_from_the_learned_potential": {"cubic_cell_side_angstrom": 10.625, "positions_angstrom": {"Al": [[4.997, 10.052, 6.876], [9.732, 0.562, 4.89], [9.711, 5.683, 2.298], [6.052, 8.266, 4.606], [8.215, 3.259, 0.925], [4.371, 6.788, 6.676], [0.615, 7.014, 0.424], [8.728, 2.727, 8.189]], "Hf": [[1.76, 9.097, 6.047], [6.717, 1.139, 4.846], [0.858, 3.118, 7.004], [9.394, 10.489, 7.725], [2.415, 9.449, 9.375], [4.628, 8.781, 1.526], [0.256, 1.065, 0.374], [6.374, 4.928, 8.935], [6.001, 4.874, 5.044], [1.088, 9.194, 2.55], [3.058, 2.664, 10.003], [1.419, 6.123, 4.464], [3.837, 6.353, 10.184], [8.638, 7.024, 6.319]], "O": [[5.192, 5.011, 7.034], [9.426, 2.002, 1.136], [1.849, 6.225, 10.044], [3.503, 6.618, 8.216], [4.031, 8.55, 10.162], [1.235, 8.141, 4.33], [0.078, 10.206, 6.263], [2.715, 5.277, 3.305], [10.409, 5.231, 0.651], [7.186, 0.029, 2.84], [2.691, 7.125, 6.02], [0.402, 7.063, 2.209], [5.716, 4.808, 3.033], [10.401, 1.768, 8.095], [4.58, 1.913, 8.916], [5.313, 1.26, 6.45], [9.371, 3.541, 6.654], [7.947, 5.492, 5.143], [10.566, 6.895, 6.392], [7.065, 4.584, 0.266], [0.341, 4.705, 8.553], [4.583, 6.695, 1.42], [5.905, 10.133, 8.475], [5.427, 8.163, 7.15], [3.771, 3.094, 1.115], [5.229, 6.79, 5.056], [9.869, 9.83, 3.763], [9.823, 7.495, 10.079], [1.286, 8.401, 8.068], [10.168, 10.142, 9.659], [8.448, 4.304, 2.401], [6.914, 3.11, 8.383], [1.103, 0.46, 1.953], [7.719, 9.171, 10.318], [2.589, 3.437, 8.163], [1.018, 3.018, 10.49], [2.443, 2.337, 3.51], [6.867, 1.989, 0.823], [5.498, 1.806, 3.17], [2.501, 2.02, 6.177], [8.639, 1.769, 4.03], [5.624, 9.862, 5.162], [5.353, 0.056, 0.908], [1.465, 8.68, 0.415], [7.509, 6.307, 7.876], [9.087, 3.567, 9.783], [2.07, 10.547, 4.609], [10.369, 5.092, 3.883], [1.48, 4.854, 6.137], [6.06, 6.771, 10.002], [8.462, 8.68, 7.641], [9.676, 9.366, 1.373], [3.263, 9.859, 7.297], [8.299, 0.44, 6.054], [8.128, 1.087, 8.742], [6.17, 8.226, 2.795], [4.515, 4.559, 9.692], [4.375, 3.62, 5.057], [3.124, 9.063, 2.566], [7.841, 8.187, 4.823], [0.322, 1.979, 5.072], [6.988, 3.123, 5.275], [2.221, 0.746, 9.912], [8.337, 6.91, 2.134]], "Si": [[10.578, 4.188, 10.051], [9.325, 8.958, 10.464], [6.193, 1.001, 1.955], [1.904, 1.505, 4.726]], "Zr": [[6.307, 1.155, 9.519], [8.97, 3.649, 4.616], [3.811, 3.648, 3.006], [8.329, 8.92, 2.867], [4.247, 2.913, 6.952], [1.48, 6.321, 7.776], [6.76, 8.209, 8.726], [6.575, 5.954, 1.639]]}}, "structure_relaxed_by_dft": {"cubic_cell_side_angstrom": 10.613, "positions_angstrom": {"Al": [[4.991, 10.048, 6.877], [9.719, 0.564, 4.882], [9.702, 5.674, 2.298], [6.043, 8.265, 4.599], [8.204, 3.259, 0.925], [4.371, 6.784, 6.672], [0.613, 6.996, 0.413], [8.711, 2.714, 8.175]], "Hf": [[1.743, 9.066, 6.037], [6.704, 1.142, 4.845], [0.858, 3.109, 6.993], [9.393, 10.477, 7.709], [2.416, 9.443, 9.348], [4.631, 8.779, 1.517], [0.259, 1.064, 0.362], [6.379, 4.927, 8.935], [5.993, 4.878, 5.051], [1.089, 9.173, 2.532], [3.048, 2.674, 9.988], [1.419, 6.11, 4.457], [3.828, 6.344, 10.177], [8.634, 7.027, 6.319]], "O": [[5.19, 5.025, 7.031], [9.417, 2.002, 1.129], [1.845, 6.184, 10.036], [3.502, 6.63, 8.214], [4.018, 8.541, 10.16], [1.238, 8.123, 4.312], [0.082, 10.204, 6.245], [2.725, 5.271, 3.296], [10.38, 5.223, 0.648], [7.171, 0.032, 2.831], [2.691, 7.099, 6.013], [0.402, 7.045, 2.198], [5.718, 4.804, 3.041], [10.398, 1.765, 8.109], [4.549, 1.898, 8.905], [5.324, 1.259, 6.464], [9.354, 3.514, 6.644], [7.94, 5.495, 5.144], [10.569, 6.911, 6.361], [7.054, 4.583, 0.272], [0.323, 4.702, 8.533], [4.59, 6.693, 1.417], [5.889, 10.123, 8.479], [5.426, 8.164, 7.133], [3.791, 3.096, 1.108], [5.217, 6.791, 5.045], [9.864, 9.818, 3.76], [9.81, 7.474, 10.055], [1.269, 8.386, 8.058], [10.143, 10.125, 9.646], [8.436, 4.299, 2.404], [6.885, 3.094, 8.37], [1.105, 0.455, 1.946], [7.701, 9.143, 10.327], [2.582, 3.462, 8.155], [1.017, 3.024, 10.473], [2.443, 2.33, 3.508], [6.861, 1.997, 0.817], [5.493, 1.82, 3.167], [2.508, 2.019, 6.182], [8.629, 1.762, 4.022], [5.607, 9.861, 5.152], [5.338, 0.066, 0.902], [1.458, 8.655, 0.395], [7.513, 6.299, 7.871], [9.058, 3.56, 9.764], [2.101, 10.521, 4.628], [10.36, 5.084, 3.877], [1.466, 4.844, 6.124], [6.026, 6.76, 9.965], [8.458, 8.672, 7.636], [9.674, 9.336, 1.374], [3.255, 9.837, 7.301], [8.286, 0.436, 6.048], [8.114, 1.075, 8.72], [6.172, 8.215, 2.79], [4.51, 4.545, 9.664], [4.374, 3.617, 5.059], [3.121, 9.056, 2.55], [7.83, 8.185, 4.83], [0.334, 1.965, 5.074], [6.98, 3.122, 5.269], [2.209, 0.747, 9.899], [8.331, 6.899, 2.151]], "Si": [[10.552, 4.182, 10.031], [9.312, 8.936, 10.453], [6.182, 1.01, 1.946], [1.917, 1.493, 4.729]], "Zr": [[6.295, 1.174, 9.5], [8.951, 3.651, 4.601], [3.82, 3.635, 3.006], [8.318, 8.914, 2.867], [4.243, 2.92, 6.956], [1.485, 6.306, 7.767], [6.748, 8.207, 8.717], [6.567, 5.95, 1.654]]}}, "run_times": ["melt and quench on the learned potential PET-MAD-S 1.6 (with VASP's single points, to correct its pressure), 6 runs (98 atoms): 6,102 to 6,523 s each on 4 vCPUs (AMD EPYC).", "r²SCAN+rVV10 relaxation in VASP, 6 runs (98 atoms): 228 to 1,236 s each on 16 vCPUs (AMD EPYC, Intel Xeon).", "r²SCAN response to a field in VASP, 4 runs (98 atoms): 1,321 to 3,057 s each on 16 vCPUs (AMD EPYC).", "r²SCAN+rVV10 force constants in VASP, 4 runs (98 atoms): 581 to 715 s each on 16 vCPUs (AMD EPYC).", "r²SCAN+rVV10 elastic constants in VASP, 5 runs (98 atoms): 765 to 1,216 s each on 16 vCPUs (AMD EPYC).", "HSE06 levels in VASP, 4 runs (98 atoms): 212 to 237 s each on 16 vCPUs (AMD EPYC, Intel Xeon).", "r²SCAN optical spectrum in VASP, 4 runs (98 atoms): 658 to 880 s each on 16 vCPUs (AMD EPYC).", "r²SCAN+rVV10 elastic constants in VASP, with no result: 1,019 s on 16 vCPUs (AMD EPYC)."]}